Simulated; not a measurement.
{"formula": "KVOF3", "space_group": "Pnma", "property": "lattice thermal conductivity", "of": {"temperature_K": 600}, "method": {"name": "the phonons' Boltzmann equation with three-phonon, four-phonon and isotope scattering but none by spins, and wave-like tunnelling between branches, on forces from r²SCAN+U", "program": "The DFT code, phono3py 4.13 and FourPhonon 1.3, with our own scripts for the force constants", "known_error": "In our tests near 300 K, some in PBEsol, crystals that were too anharmonic for this method or had imaginary modes came out at 0.3 to 4 times the measured value."}, "notes": ["The crystal is taken as perfectly ordered, and any mixing of its elements on one kind of site, as in a solid solution, would usually lower the conductivity, and greatly if their masses differ widely.", "The forces are those of the antiferromagnetic state that was calculated, at 0 K. Heat that the spins carry is left out, and so is their scattering of phonons. That scattering would lower the lattice's part, above all where the spins are disordered. In our test at 300 K, MnF₂, MnO and MnTe, and NiO and Fe₂O₃ with a U, came out at 0.7 to 1.4 times their measured conductivities, but Cr₂O₃ at 3.4 times.", "An element's sites are numbered in the order in which the structure lists them.", "Wavevectors q are in the reciprocal axes of the conventional cell.", "The remaining notes are on the crystal's structure and ground state.", "In our tests on five chlorides and bromides, the gap in r²SCAN with a U was up to 1.5 eV too narrow. We have tested no fluoride, whose gap may be several eV too narrow.", "r²SCAN+U can choose the wrong magnetic order, or give one to a crystal that really has none.", "A U can give moments to a compound with one d electron that really has none, as it does the metal SrVO₃, and VO₂, whose ions really pair."], "caution": "Some of these results are doubtful; see the notes after them.", "structure": {"cell": {"a": 7.185, "b": 7.531, "c": 13.127}, "sites": [["K", "4c", 0.0895, 0.25, 0.1036], ["K", "4c", 0.3259, 0.25, 0.6419], ["V", "8d", 0.135, 0.0038, 0.3953], ["O", "8d", 0.1217, 0.038, 0.2755], ["F", "4c", 0.2, 0.25, 0.4385], ["F", "4c", 0.4304, 0.25, 0.8911], ["F", "8d", 0.1159, 0.0541, 0.9185], ["F", "8d", 0.1229, 0.5372, 0.5615]], "relaxed_in": "r²SCAN+U (U = 1 eV on V)", "starting_structure": "a calculated one from the Materials Project"}, "values": {"conductivity_W_per_m_K": null}, "ground_state": {"method": "r²SCAN+U", "program": "dft", "energy_above_hull_meV_per_atom": 0, "magnetic_order": "antiferromagnetic"}, "notes_on_the_results": {"notes": ["The conductivity isn't settled, since at 600 K the calculated widths of its phonons are on average 12.0% of their frequencies, and we trust this perturbation theory only up to 8%. Without four-phonon scattering, whose calculated rates are unsure once they are so high, the mean width would be 6.9%. The fitted force constants give no imaginary phonon.", "The solution itself came to 0.91 W/(m K), as a mean over directions. That and the figures below may be far off, and count as no values. In our tests, crystals that were too anharmonic mostly came out at 0.4 to 0.9 times their measured conductivities, but CuI at 4 times. The force constants were fitted to the forces in 36 randomly displaced supercells, with Born charges found by perturbation theory with PBEsol+U, on the crystal as relaxed in that, with a U of 2.4 eV on V.", "By direction, the solution came to 0.69 W/(m K) along a, 1.38 along b and 0.65 along c.", "The heat capacity is 2.63 MJ/(m³ K). In displacements as large as classical thermal motion's, the cubic forces are 27% of the harmonic ones. The strongest bonds set that figure, which says little of a loosely held atom. Over all the modes, most of which carry little heat, the phonons' widths are on average 12.0% of their frequencies, and would be 6.9% without four-phonon scattering. Four-phonon collisions make 27% of the scattering of those that carry the heat.", "Half of the heat is carried by phonons below 57 cm⁻¹, and nine tenths below 423, in a spectrum that reaches 1062 and whose widest gap runs from 641 to 1002. Half is carried by free paths of over 2.1 nm, in modes that hold 1.1% of the heat capacity. Half is carried by phonons that are faster than 2.4 km/s, and half by those that live longer than 0.86 ps. These medians follow whichever modes still carry the heat, so more scattering can raise them. Those figures are of the mean over directions. In the worst one, half of the heat is carried by modes that hold 0.11% of the heat capacity, and the carriers' velocities have a median component that way of 2.0 km/s, and their lifetimes a median of 2.3 ps. In the best, those are 2.0%, 2.3 km/s and 0.43 ps.", "By frequency, in steps of 100 cm⁻¹ from zero, the shares of the heat are 65, 6, 3, 12, 7 and 4%, with 2% above 600. By branch, counted from the lowest at each wavevector, the first 6 carry 20, 15, 6, 12, 4 and 1%, and the other 138 together 41%.", "These are the 8 modes with the largest shares of the heat on this mesh of 105 wavevectors, each with its number of equivalent wavevectors, its frequency, speed and lifetime, and their joint share: branch 1 at q = (1/7, 0, 0), ×2, 14 cm⁻¹, 2.2 km/s, 24 ps, 4.5%; branch 1 at q = (0, 0, 1/3), ×2, 18 cm⁻¹, 2.0 km/s, 17 ps, 4.0%; branch 4 at q = (0, 1/5, 0), ×2, 53 cm⁻¹, 5.2 km/s, 2.2 ps, 3.6%; branch 2 at q = (1/7, 1/5, 1/3), ×8, 39 cm⁻¹, 2.4 km/s, 2.9 ps, 2.8%; branch 3 at q = (1/7, 0, 0), ×2, 27 cm⁻¹, 3.9 km/s, 4.2 ps, 2.5%; branch 4 at q = (1/7, 0, 1/3), ×4, 42 cm⁻¹, 3.4 km/s, 2.3 ps, 2.4%; branch 4 at q = (1/7, 1/5, 0), ×4, 57 cm⁻¹, 4.5 km/s, 1.2 ps, 2.2%; branch 2 at q = (1/7, 1/5, 0), ×4, 31 cm⁻¹, 2.6 km/s, 2.9 ps, 1.9%. The modes nearest Γ also stand for the longer waves that the mesh misses, so their shares, and those of the lowest frequencies, depend on the mesh. The four-phonon rates are sampled at random, so the lifetime and share of a mode that is scattered mostly that way can be far off.", "It would be 34% higher without four-phonon scattering, the same with one isotope of each element, and the same by relaxation times, which treat every collision as resisting the flow. Tunnelling between modes gives 57% of it, or 0.51 W/(m K), which is left out of the shares of the heat above. Our own correction for the longest sound waves, which phono3py's mesh samples poorly, gives 6% of the conductivity. In grains of 100 nm, whose walls scatter every phonon, it is 0.88 W/(m K), or 97% as much. That includes 0.51 W/(m K) of tunnelling, which was calculated again with the walls' scattering added to the modes' widths. Of the heat in those grains, tunnelling aside, half is carried below 58 cm⁻¹ and nine tenths below 424, and the lowest three branches carry 38%. With tunnelling, the conductivity within such a grain is 0.65 W/(m K) along a, 1.36 along b and 0.63 along c. Tunnelling isn't calculated again for the mean values without four-phonon scattering and with one isotope of each element, but is held at 0.51 W/(m K).", "By the fitted force constants, the lowest optical mode at Γ is 38 cm⁻¹, moving the atoms mostly along a, with 38% of its kinetic energy on F (12% on F3 and 12% on F4), 34% on V and 22% on K (13% on K1); and the lowest mode of the waves that double the cell, at q = (0, 0, 1/2), is 25 cm⁻¹, moving the atoms mostly along a, with 36% of its kinetic energy on F (12% on F3 and 12% on F4), 32% on V and 23% on K (12% on K1 and 11% on K2). Under 40 cm⁻¹ the fit can be off by tens of cm⁻¹, and can hide a weak instability. A mode can be low because its atoms are heavy, so these shares needn't show which atom is held most loosely.", "At 600 K its phonons are strongly damped. Heat then also shifts their frequencies, which is left out, and can change the value by a third or more.", "A separate calculation of its harmonic spectrum, by frozen waves, found no imaginary mode at its own wavevectors."]}, "run_times": {"this_property": ["Drawing of randomly displaced supercells: 4 s on 4 vCPUs (AMD EPYC).", "r²SCAN+U single point, 40 runs (spin-polarised): from 43 s (144 atoms, 2 k-points) to 6.7 min (240 atoms, 4 k-points) on 16 vCPUs (Intel Xeon), summing to 91 min.", "PBEsol+U single point, 3 runs (48 atoms, spin-polarised): from 7 s (18 k-points) to 76 s (72 k-points) on 16 vCPUs, summing to 1.9 min.", "PBEsol+U search for the lowest filling of the orbitals (48 atoms, 4 k-points, spin-polarised, light settings): 66 s on 4 vCPUs (Intel Xeon).", "PBEsol+U relaxation (48 atoms, 18 k-points, spin-polarised, 6 steps): 58 s on 16 vCPUs (Intel Xeon).", "PBEsol+U single point with band energies, 2 runs (48 atoms, 72 k-points, spin-polarised): 67 s (bands at 25 k-points) and 1.7 min (bands at 43 k-points) on 16 vCPUs (Intel Xeon).", "PBEsol+U DFPT permittivity and Born charges with their ground state (48 atoms, 24 k-points, further k-points of its own for the field's response, spin-polarised): 3.9 min on 16 vCPUs (Intel Xeon).", "phono3py and FourPhonon, phonon Boltzmann transport with three-phonon scattering and randomly sampled four-phonon processes, after a fit of force constants to given forces (48 atoms, 105 three-phonon q-points): 9.6 min on 16 vCPUs (AMD EPYC).", "Together these used 30 vCPU-hours."]}}